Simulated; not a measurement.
{"formula": "Y2V2O7", "space_group": "Fd-3m", "property": "a calculation that gave no result", "of": {"calculation": "a slab", "settings": {"faces": 3, "most_electrons": 3000, "hybrid_electrons": 1200, "states": true, "thickness": 12, "hybrid": true}, "face": "(2 1 0)", "cut": "2 of 2"}, "method": {"name": "a slab, for the crystal as relaxed in r²SCAN", "program": "dft"}, "notes": ["The remaining notes are on the crystal's structure and ground state.", "r²SCAN can choose the wrong magnetic order, or give one to a crystal that really has none."], "caution": "The crystal's structure or ground state is in some doubt; see the notes after the results.", "structure": {"origin_choice": 2, "cell": {"a": 9.996}, "sites": [["Y", "16c", 0, 0, 0], ["V", "16d", 0.5, 0.5, 0.5], ["O", "8a", 0.125, 0.125, 0.125], ["O", "48f", 0.4204, 0.125, 0.125]], "relaxed_in": "r²SCAN", "starting_structure": "a calculated one from the Materials Project"}, "ground_state": {"method": "r²SCAN", "program": "dft", "energy_above_hull_meV_per_atom": 51, "magnetic_order": "antiferromagnetic", "kind_of_order_is_decided_in_this_method": false}, "notes_on_the_results": {"notes": ["The slab of (2 1 0) gave no values. A run needed more time or memory than it was given.", "The remaining notes are on the crystal's structure and ground state.", "Learned potentials relaxed some other structures of this formula and put them higher, and DFT didn't calculate them, so one may still be lower.", "The magnetic order is undecided, since the states that were compared may fill their orbitals differently.", "Without a U, the gap in r²SCAN of a compound with moments on an open d shell can be several times too narrow."]}, "run_times": {"this_calculation": ["The learned potential PET-OMat, first guess at the structure, which DFT may not use (44 atoms): 10 s on 4 vCPUs (AMD EPYC).", "The learned potential PET-OMat, screening and relaxations of candidate slabs, 7 runs: from 8 s (at most 96 atoms) to 8.4 min (at most 200 atoms, 3 faces) on 16 vCPUs, summing to 22 min.", "r²SCAN single point, with its SCF unconverged (132 atoms, 12 k-points, spin-polarised, cell with vacuum): 61 min on 16 vCPUs (AMD EPYC).", "r²SCAN single point, with its SCF unconverged, 6 runs (220 atoms, spin-polarised, cell with vacuum): from 2.2 h (9 k-points) to 5.6 h (8 k-points) on 32 vCPUs (AMD EPYC), summing to 20 h.", "r²SCAN single point, 3 runs (132 atoms, spin-polarised, cell with vacuum): from 64 min (40 k-points) to 2.3 h (12 k-points) on 32 vCPUs, summing to 5.7 h.", "r²SCAN single point, 7 runs (spin-polarised): from 3.1 min (44 atoms, 60 k-points) to 91 min (132 atoms, 8 k-points, cell with vacuum) on 16 vCPUs, summing to 2.9 h.", "r²SCAN relaxation in a fixed cell, with its SCF unconverged (88 atoms, 12 k-points, spin-polarised, cell with vacuum): 24 min on 16 vCPUs (Intel Xeon).", "r²SCAN relaxation in a fixed cell, 2 runs (spin-polarised, cell with vacuum): 3.2 h (88 atoms, 12 k-points, 7 steps) and 5.4 h (132 atoms, 24 k-points, 13 steps) on 32 vCPUs.", "r²SCAN relaxation in a fixed cell, 2 runs (132 atoms, spin-polarised, cell with vacuum): 5.5 h (12 k-points, 16 steps) and 7.4 h (8 k-points, 15 steps) on 16 vCPUs (AMD EPYC).", "r²SCAN single point with band energies, with its SCF unconverged (132 atoms, 48 k-points, bands at 14 k-points, spin-polarised, cell with vacuum): 3.2 h on 32 vCPUs (AMD EPYC).", "r²SCAN single point with band energies, out of memory (132 atoms, 48 k-points, bands at 14 k-points, spin-polarised, cell with vacuum): 17 s on 32 vCPUs (AMD EPYC).", "r²SCAN single point with band energies (132 atoms, 48 k-points, bands at 14 k-points, spin-polarised, cell with vacuum): 2.6 h on 32 vCPUs (AMD EPYC).", "r²SCAN single point with band energies, 2 runs (44 atoms, bands at 1 k-point, spin-polarised): 55 s (32 k-points) and 78 s (3×3×3 k-mesh) on 16 vCPUs (AMD EPYC).", "r²SCAN single point, out of memory, 3 runs (220 atoms, spin-polarised, cell with vacuum): from 2 s (9 k-points) to 4 s (8 k-points) on 32 vCPUs (AMD EPYC), summing to 10 s.", "r²SCAN relaxation in a fixed cell, unfinished (220 atoms, 8 k-points, spin-polarised, cell with vacuum): 20 h on 32 vCPUs (AMD EPYC).", "HSE06 single point with band energies (44 atoms, 3×3×3 k-mesh, bands at 1 k-point, spin-polarised): 3.5 min on 32 vCPUs (AMD EPYC).", "Together these used 2209 vCPU-hours."]}}